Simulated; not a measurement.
{"formula": "PdCu8", "space_group": "I4/mmm", "property": "Bader charges", "method": {"name": "r²SCAN, with Bader's analysis of the density", "program": "our DFT code", "known_error": "In our tests on over 100 crystals, our DFT code's and VASP's mean charges of an element differed by 0.01 e in the median, and by about 0.3 e at most, in perchlorates, where our DFT code's match a calculation with all the electrons."}, "notes": ["A Bader charge is not an oxidation state: in a salt it's usually smaller, and in an alloy it also counts how the atoms share the space.", "Our own script averages the atoms' charges, and gives any maximum of the density on a bond between two like atoms of a non-metal or metalloid to those atoms.", "Electrons between the atoms, as in an electride, count as an atom's unless the density has a maximum there."], "structure": {"cell": {"a": 7.673, "c": 3.625}, "sites": [["Pd", "2a", 0, 0, 0], ["Cu", "8h", 0.3292, 0.3292, 0], ["Cu", "8i", 0.3371, 0, 0]], "relaxed_in": "r²SCAN", "starting_structure": "a calculated one from the Alexandria database"}, "values": {"mean_charges_e": {"Pd": -0.41, "Cu": 0.05}, "mean_basin_volumes_Å3": {"Pd": 15.5, "Cu": 11.4}}, "ground_state": {"method": "r²SCAN", "program": "our DFT code", "energy_above_hull_meV_per_atom": 0, "magnetic_order": "none"}, "run_times": {"this_property": ["Our DFT code, r²SCAN single point with Bader charges (9 atoms, 1,029 k-points): 35 s on 4 vCPUs (AMD EPYC)."]}}